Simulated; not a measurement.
{"formula": "BiSbO4", "space_group": "C2/c", "property": "surface energy and band edges", "of": {"face": "(1 1 -1)", "termination": "O, with Bi at 0.17 Å and O at 0.95 Å beneath it as cut"}, "method": {"name": "r²SCAN on a slab, with HSE06 for the band edges that are marked so", "program": "dft", "known_error": "In our tests on ten faces, ionisation energies were on average 0.4 eV off in HSE06 and 0.8 in r²SCAN, and up to 1.1 and 1.7 too low (MgO), and seven faces' affinities 0.3 and 0.4 eV off on average, and up to 0.9 and 1.2; the surface energy is untested."}, "notes": ["The cut isn't flat, but goes round some atoms.", "The cut breaks 4.6 Bi–O (2.31 Å) and 4.6 Sb–O (2.00 Å) bonds per nm², besides 13.8 Bi–O (2.81 to 3.04 Å) contacts, for the two new faces together.", "The slab is bare and stoichiometric. A learned potential (PET-OMat) chose its cut and starting positions, from which r²SCAN relaxed it, with its middle held. A reconstruction may have been missed.", "The remaining notes are on the crystal's structure and ground state.", "With spin–orbit coupling a gap in r²SCAN is usually too narrow, so it needn't be nearer the real one than the gap without."], "caution": "Some of these results are doubtful; see the notes after them.", "structure": {"cell": {"a": 12.056, "b": 4.917, "c": 5.507, "beta": 104.96}, "sites": [["Bi", "4e", 0, 0.2379, 0.25], ["Sb", "4c", 0.25, 0.25, 0], ["O", "8f", 0.0963, 0.0921, 0.9614], ["O", "8f", 0.1879, 0.4599, 0.6828]], "relaxed_in": "r²SCAN", "starting_structure": "a measured one from the Crystallography Open Database", "slab": {"atoms": 60, "thickness_A": 18.2, "surface_cell": {"a": 6.51, "b": 7.38, "gamma": 64.5}}}, "values": {"surface_energy_J_per_m2": 0.82, "ionisation_energy_eV": 6.54, "electron_affinity_eV": 3.19, "ionisation_energy_hse06_eV": 7.25, "electron_affinity_hse06_eV": 2.96, "gap_at_face_eV": 3.36, "tensile_surface_stress_averaged_over_directions_N_per_m": 0.0, "outer_atoms_move_out_from_slab_middle_A": {"O": -0.06}}, "ground_state": {"method": "r²SCAN", "program": "dft", "energy_above_hull_meV_per_atom": 0, "magnetic_order": "none"}, "notes_on_the_results": {"notes": ["Relaxing forms new Bi–O bonds of 2.14 Å in place of severed ones.", "The surface stress isn't converged with thickness: a thinner slab gives -0.3 N/m.", "The values leave out spin–orbit coupling, which takes the crystal's gap from 3.36 to 3.17 eV, and can move both band edges.", "The remaining notes are on the crystal's structure and ground state.", "Without spin–orbit coupling, a wide gap in r²SCAN of an oxide of Bi is typically within about 10% of the measured edge of absorption."]}, "run_times": {"this_property": ["The learned potential PET-OMat, first guess at the structure, which DFT may not use (12 atoms): 8 s on 4 vCPUs (Intel Xeon).", "The learned potential PET-OMat, screening and relaxations of candidate slabs, 3 runs (at most 128 atoms): from 84 s (1 face) to 8.4 min (14 faces) on 16 vCPUs, summing to 12 min.", "r²SCAN relaxation in a fixed cell, 6 runs (cell with vacuum): from 14 s (24 atoms, 12 k-points, 8 steps) to 3.3 min (144 atoms, 4 k-points, 10 steps) on 16 vCPUs (AMD EPYC), summing to 6.5 min.", "r²SCAN single point, 7 runs (cell with vacuum): from 10 s (24 atoms, 20 k-points) to 66 s (144 atoms, 5 k-points) on 16 vCPUs (AMD EPYC), summing to 3.0 min.", "r²SCAN single point, 5 runs: from 9 s (12 atoms, 100 k-points) to 23 s (36 atoms, 4 k-points, cell with vacuum) on 4 vCPUs (AMD EPYC), summing to 74 s.", "r²SCAN single point with band energies, 3 runs (cell with vacuum): from 35 s (36 atoms, 20 k-points, bands at 38 k-points) to 2.5 min (144 atoms, 5 k-points, bands at 13 k-points) on 16 vCPUs (AMD EPYC), summing to 3.9 min.", "r²SCAN single point with band energies, 2 runs (12 atoms, 48 k-points, bands at 1 k-point): 8 s each on 4 vCPUs (AMD EPYC).", "HSE06 single point with band energies (12 atoms, 48 k-points, bands at 1 k-point): 17 s on 16 vCPUs (AMD EPYC).", "HSE06 single point, 2 runs (cell with vacuum): 2.6 min (24 atoms, 9 k-points) and 5.2 min (36 atoms, 4 k-points) on 16 vCPUs (AMD EPYC).", "HSE06 single point (96 atoms, 3 k-points, cell with vacuum): 79 min on 32 vCPUs (AMD EPYC).", "Together these used 51 vCPU-hours.", "These runs were for 3 cuts of its faces together."]}}